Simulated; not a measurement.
{"formula": "FeNi2B", "space_group": "Pnma", "property": "Bader charges", "method": {"name": "r²SCAN, with Bader's analysis of the density", "program": "our DFT code", "known_error": "In our tests on over 100 crystals, our DFT code's and VASP's mean charges of an element differed by 0.01 e in the median, and by about 0.3 e at most, in perchlorates, where our DFT code's match a calculation with all the electrons."}, "notes": ["A Bader charge is not an oxidation state: in a salt it's usually smaller, and in an alloy it also counts how the atoms share the space.", "Our own script averages the atoms' charges, and gives any maximum of the density on a bond between two like atoms of a non-metal or metalloid to those atoms.", "Electrons between the atoms, as in an electride, count as an atom's unless the density has a maximum there.", "The remaining notes are on the crystal's structure and ground state.", "r²SCAN puts the magnetic metals Cr, Fe and Co too low in energy beside many of their compounds, so one that has been made can seem unstable, most of all where that element is among its competing phases.", "r²SCAN can give a metal moments that are too large, or that the real one lacks, and can choose the wrong order."], "values": {"mean_charges_e": {"Fe": 0.6, "Ni": -0.08, "B": -0.44}, "mean_basin_volumes_Å3": {"Fe": 9.9, "Ni": 10.3, "B": 7.5}}, "structure": {"cell": {"a": 5.252, "b": 6.623, "c": 4.382}, "sites": [["Fe", "4c", 0.0291, 0.25, 0.1355], ["Ni", "8d", 0.1793, 0.0636, 0.6462], ["B", "4c", 0.3838, 0.25, 0.9155]], "relaxed_in": "r²SCAN", "starting_structure": "a calculated one, made by putting other elements into a structure from the Materials Project or the Crystallography Open Database and relaxing it with the learned potential PET-OMat"}, "ground_state": {"method": "r²SCAN", "program": "our DFT code", "energy_above_hull_meV_per_atom": 37, "magnetic_order": "ferromagnetic"}, "run_times": {"this_property": ["Our DFT code, r²SCAN single point with Bader charges (16 atoms, 560 k-points, spin-polarised): 50 s on 16 vCPUs (AMD EPYC)."]}}